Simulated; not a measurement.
{"formula": "BaGeO3", "space_group": "P2_12_12_1", "property": "point defect", "of": {"defect": "Cl on O's site", "site": ["O", "4a", 0.2443, 0.6156, 0.6757]}, "method": {"name": "DD-RSH-CAM supercell at one k-point, with the atoms held where r²SCAN left them after a search in PBEsol, and corrected for its size", "program": "VASP 6.6.1, with our DFT code for the band gap and the permittivities, and pydefect 0.10.1 for the correction", "known_error": "Seventeen donors' levels were 0.19 eV from measured ones on average, but the six deeper than 0.1 eV were 0.4 off and the worst 1.7."}, "notes": ["Only the nearest neighbours are listed, so longer bonds may be left out.", "In our tests on nine oxides of Zn, Cd or main-group metals, DD-RSH-CAM's gap was always wider than the measured one, by 0.7 eV on average. So this gap may be too wide, and levels may lie nearer one edge or both than is given.", "The remaining notes are on the crystal's structure and ground state.", "A real form can lie above another if it is made at high pressure or temperature. DFT can also misrank two forms, as r²SCAN puts rutile above anatase, and hcp Co above bcc.", "The gap in r²SCAN is typically 20 to 30% too narrow, by our tests."], "caution": "Some of these results are doubtful; see the notes after them.", "structure": {"cell": {"a": 4.625, "b": 5.735, "c": 12.875}, "sites": [["Ba", "4a", 0.2237, 0.1828, 0.3606], ["Ge", "4a", 0.1742, 0.8074, 0.5762], ["O", "4a", 0.2099, 0.2865, 0.9492], ["O", "4a", 0.2368, 0.1026, 0.5884], ["O", "4a", 0.2443, 0.6156, 0.6757]], "relaxed_in": "r²SCAN", "starting_structure": "a calculated one from the Materials Project"}, "values": {"host_band_gap_eV": 7.62, "stable_charges": [1, -1], "transition_levels": [{"charges": "+1/-1", "above_valence_band_eV": 5.23, "below_conduction_band_eV": 2.39}]}, "ground_state": {"method": "r²SCAN", "program": "our DFT code", "energy_above_hull_meV_per_atom": 15, "magnetic_order": "none"}, "notes_on_the_results": {"notes": ["Charges from +1 to −1 were calculated, in a supercell of 80 atoms whose images lie 10.9 Å apart. There, at one mean-value k-point, away from Γ, VASP relaxed eleven defect structures with PBEsol, and then, with r²SCAN, the best at each charge that the defect held. A relaxation stops, often at its first step in the second functional, once it is predicted to gain under 4 meV more in the first or 8 meV in the second, and that gain is counted. One that runs out of steps may have up to 50 meV left. The size correction (after Kumagai and Oba) uses a static permittivity of 10.2 to 11.7 by axis. Of three sites it is on the one that is lowest at a charge of +1, by 0.03 and 0.79 eV in PBEsol. Its other charges were started only there, and on another site its levels may differ.", "VASP then ran DD-RSH-CAM on three of the defect's structures and on the perfect cell, with the atoms held. Those are the states that were stable in r²SCAN or might become so, and the hybrid hasn't tested any other charge. The valence-band top is the perfect cell's highest level, moved by r²SCAN's step from its k-point to the true top, and the gap of 7.6 eV is DD-RSH-CAM's by our DFT code. DD-RSH-CAM's share of exact exchange falls from 100% at short range to 32% at long range, which is the inverse of the crystal's electronic permittivity, and is half way between at 0.4 Å.", "As the Fermi level rises through the gap, the defect's charge goes from +1 to −1. (+1/−1) lies 5.23 eV above the valence-band top and 2.39 eV below the conduction-band bottom. It takes more than one electron at once (negative U), and there the charge 0 lies 0.44 eV higher.", "Counting from the valence-band top, the study from r²SCAN's energies, in HSE06's gap of 5.5 eV, has (+1/−1) at 3.51 eV. That puts (+1/−1) 1.97 eV below HSE06's conduction-band bottom.", "At a charge of +1, it has 1 Ge at 2.21 Å and 2 Ba at 2.98 to 3.13 Å, where O had 1 Ge at 1.72 Å and 2 Ba at 2.65 to 2.84 Å, and lies 0.3 Å off the site. At a charge of −1, it has 5 O at 2.75 to 3.30 Å, 3 Ba at 2.95 to 3.00 Å and 1 Ge at 2.96 Å, where O had 1 Ge at 1.72 Å, 3 Ba at 2.65 to 2.99 Å and 1 O at 3.15 Å (of which 1 Ge is now 3.38 Å away), and lies 1.7 Å off the site.", "At a charge of 0, DD-RSH-CAM leaves a force of 1.3 eV/Å, net of any in the perfect cell, on an atom of a localised state that misses being stable by 0.44 eV, so that state might gain up to some tenths of an eV by relaxing.", "The remaining notes are on the crystal's structure and ground state.", "The crystal lies 15 meV per atom above another structure of this formula, one from OQMD in space group C2/c."]}, "run_times": {"this_property": ["Our DFT code, r²SCAN DFPT permittivity and Born charges with their ground state (20 atoms, 24 k-points, further k-points of its own for the field's response): 22 s on 16 vCPUs (AMD EPYC).", "Our DFT code, RPA@r²SCAN dielectric matrix at one q-point with its ground state (20 atoms, 4 k-points, 1,425 empty bands, 150 eV screening cutoff): 1.9 min on 16 vCPUs (AMD EPYC).", "Our DFT code, DD-RSH-CAM single point (20 atoms, 18 k-points): 62 s on 16 vCPUs (AMD EPYC).", "Our DFT code, DD-RSH-CAM's screened stand-in single point with band energies (20 atoms, 18 k-points, bands at 2 k-points): 1.8 min on 16 vCPUs (AMD EPYC).", "Our DFT code, r²SCAN single point (20 atoms, 24 k-points): 19 s on 4 vCPUs (Intel Xeon 6975P-C).", "Our DFT code, HSE06 single point with band energies (20 atoms, 18 k-points, bands at 2 k-points): 2.7 min on 16 vCPUs (Intel Xeon).", "Our DFT code, r²SCAN single point with band energies (20 atoms, 64 k-points, bands at 4 k-points): 25 s on 4 vCPUs (Intel Xeon 6975P-C).", "Our DFT code, r²SCAN DFPT Γ-point phonons, permittivity and Born charges with their ground state (20 atoms, 24 k-points, further k-points of its own for the field's response): 7.3 min on 4 vCPUs (Intel Xeon Platinum 8259CL).", "pydefect, finite-size charge corrections, 12 runs: 2 to 3 s each on 4 vCPUs, summing to 27 s.", "Its runs, timed or not, include those on the perfect crystal, and the semilocal search for the defect's structures."]}}